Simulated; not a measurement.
{"formula": "Rh2PtSb", "space_group": "P4/mmm", "property": "optical response and colour of a metal", "method": {"name": "r²SCAN", "program": "dft", "known_error": "In our tests on 21 metals, its reflectance near 633 nm missed the measured one by 4 percentage points in the median, but by 19 to 28 in copper, TiN and AuAl₂, and in an earlier test by 38 in VN."}, "notes": ["The spectrum is that of independent particles, without local fields or spin–orbit coupling. The free electrons' damping isn't calculated, but taken as 0.1 eV. The transitions between bands are smeared by 0.1 eV, and their lifetimes, which would smooth peaks and dips, are left out.", "A reflectance is a flat surface's at normal incidence, and the colour is that of its mirror reflection in daylight. They and ε are means over polarisations. The film is free-standing and has that mean ε, and the sunlight is AM1.5G. The sphere is far smaller than the wavelength, and a value for a range is a mean over photon energy.", "The lowest plasmon is taken as the first energy at which ε₁ rises through zero with an ε₂ under 2, or under 5 if that zero is sharp. The strongest peak of energy loss can lie far higher. Over 8 eV ε₁ often grazes zero, so the plasmon can be many eV wide, and another zero could have counted. Its energy hasn't been tested against measurement."], "values": {"unscreened_plasma_energy_of_free_electrons_eV": 3.35, "least_unscreened_plasma_energy_over_polarisations_eV": 3.22, "polarisation_of_plasmon_and_onset": "none, as they are those of the mean ε", "lowest_plasmon_eV": 19.48, "interband_onset_eV": null, "reflectance_percent": {"450 nm": 64, "550 nm": 67, "633 nm": 66, "650 nm": 66}, "permittivity_at_633_nm": {"ε1": 7.2, "ε2": 53}, "interband_ε2": {"0.5 eV": 9.8, "0.75 eV": 18, "1 eV": 28, "1.25 eV": 25, "1.5 eV": 32, "2 eV": 51, "3 eV": 21, "5 eV": 9.7}, "colour_CIELAB": {"L*": 85, "a*": -1, "b*": 2, "C*": 2}, "sunlight_absorbed_by_an_opaque_piece_percent": 39, "daylight_through_a_10_nm_film_percent": 9, "width_of_hyperbolic_range_eV": 0.0, "absorption_of_a_small_sphere_in_water_um2_per_um3": {"400 to 700 nm": 8.3, "700 to 1350 nm": 2.0}, "mean_interband_ε2_from_800_to_2500_nm": 24}, "structure": {"cell": {"a": 4.004, "c": 3.874}, "sites": [["Rh", "2e", 0, 0.5, 0.5], ["Pt", "1a", 0, 0, 0], ["Sb", "1c", 0.5, 0.5, 0]], "relaxed_in": "r²SCAN", "starting_structure": "a calculated one from the Alexandria database"}, "ground_state": {"method": "r²SCAN", "program": "dft", "energy_above_hull_meV_per_atom": 14, "magnetic_order": "none"}, "notes_on_the_results": {"notes": ["The free electrons' plasma energy is 3.35 eV (3.4 across c and 3.2 along c). The mean ε₁ first rises through zero at 0.48 eV, but with an ε₂ of 19 that is too damped to count as a plasmon. The lowest zero that is sharp, or has little loss, is the plasmon at 19.48 eV.", "Up to 8 eV, the mean ε₂ of the transitions between bands has a local peak of 56 at 1.9 eV. It is already over 1 at 0.3 eV, the lowest energy that is looked at, so no onset is given. A clear window, in which it stays under 1 just above the plasmon, is looked for only where the plasmon lies under 5 eV.", "At 633 nm, depending on the polarisation, it reflects 64% across c and 70% along c, a contrast of 6 points.", "The absorption of a small sphere of it in water has no strong, clear peak between 0.5 and 5 eV, but rises to 54 μm² per μm³ by 5 eV. The sphere's plasmon needs ε₁ near −3.5 and a small ε₂.", "From 1.98 eV to 2.22 eV, ε₁ is negative for one polarisation and positive for another. But to count as hyperbolic it has to be larger in size than ε₂ in both, and no such range is 0.05 eV wide. Within that stretch it comes nearest at 2.09 eV, where ε is 5.0 + 43i across c and −6.6 + 56i along c."]}, "run_times": {"this_property": ["r²SCAN single point with independent-particle optics (4 atoms, 972 k-points, 69 bands, k·p interpolation between the k-points): 32 s on 4 vCPUs (AMD EPYC)."]}}